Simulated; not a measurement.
{"formula": "HfTiCo2Ir2Zn2", "space_group": "P-4m2", "property": "Mössbauer parameters", "of": {"nucleus": "193Ir"}, "method": {"name": "r²SCAN", "program": "dft", "known_error": "These runs use the DFT code's usual PAW data, as the ground state did."}, "notes": ["The hyperfine field rests on the calculated magnetic order, leaves out its orbital and dipolar parts, which can be as large, and isn't given as a value. It has hardly been tested at this nucleus, and may be several times off.", "Spin–orbit coupling is left out, which can move the gradients at and beside Hf and Ir. In our tests it moved some heavy elements' by next to nothing, and Bi's in Bi₂Se₃ by over half.", "The gradients are those of the magnetic state, whose order, uneven filling of the orbitals or slight distortion can give a site a gradient or an asymmetry that the structure's symmetry forbids.", "The remaining notes are on the crystal's structure and ground state.", "r²SCAN puts the magnetic metals Cr, Fe and Co too low in energy beside many of their compounds, so one that has been made can seem unstable, most of all where that element is among its competing phases.", "r²SCAN can give a metal moments that are too large, or that the real one lacks, and can choose the wrong order."], "structure": {"cell": {"a": 4.303, "c": 6.044}, "sites": [["Hf", "1a", 0, 0, 0], ["Ti", "1c", 0.5, 0.5, 0.5], ["Co", "2g", 0, 0.5, 0.2601], ["Ir", "2g", 0, 0.5, 0.7395], ["Zn", "1b", 0.5, 0.5, 0], ["Zn", "1d", 0, 0, 0.5]], "relaxed_in": "r²SCAN", "starting_structure": "a calculated one from the Open Quantum Materials Database"}, "values": {"sites": {"Ir": {"isomer_shift_mm_per_s": 0.93, "quadrupole_splitting_mm_per_s": -0.2, "Vzz_1e21_V_per_m2": -1.23, "asymmetry": 0.47, "Vzz_axis": "along c (towards a neighbouring Co)", "contact_hyperfine_field_T": null}}}, "ground_state": {"method": "r²SCAN", "program": "dft", "energy_above_hull_meV_per_atom": 48, "magnetic_order": "antiferromagnetic"}, "notes_on_the_results": {"notes": ["The parameters are for atoms at rest. Velocities are for the γ ray of 73 keV. The splitting has the sign of eQVzz, for the ground level's tabulated quadrupole moment Q of +751 mb (Stone, IAEA, INDC(NDS)-0833, 2021).", "At Ir the calculation gives a contact hyperfine field of size 8.1 T.", "By Löwdin's projections in the DFT code, Ir's d orbitals hold 8.21 electrons, and dxy + dx²−y² − (dxz + dyz)/2 − dz² is 0.00, with z along the axis of Vzz. These counts move charge from anions to cations, so they compare only between sites with like neighbours, and to about 0.03 electron. A positive imbalance makes Vzz more positive, but uneven p orbitals, which aren't counted, often outweigh it.", "The isomer shift is against Ir metal, from the density at the nucleus by a straight line that is fitted to the measured shifts of 7 sites. So few sites make the known error itself unsure, and five of them are complex ions, which we calculated in salts of our own choice."]}, "run_times": {"this_property": ["r²SCAN single point with electric field gradients (16 atoms, 864 k-points, spin-polarised): 6.5 min on 16 vCPUs (Intel Xeon).", "r²SCAN single point with electric field gradients on a coarser k-mesh as a check (16 atoms, 432 k-points, spin-polarised): 1.8 min on 16 vCPUs (Intel Xeon).", "r²SCAN single point (16 atoms, 400 k-points, spin-polarised): 2.8 min on 16 vCPUs (AMD EPYC).", "Together these used 3.0 vCPU-hours."]}}